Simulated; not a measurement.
{"formula": "CaAgO2", "space_group": "Cmme", "property": "electric field gradients and quadrupole couplings", "method": {"name": "r²SCAN", "program": "dft", "known_error": "In our tests on 74 crystals, 83 quadrupole couplings of various elements lay typically 10% from the measured ones, and within 25% four times in five, though small ones can be far off."}, "notes": ["The gradients are for atoms at rest. Vzz is the tensor's principal value of largest size. A coupling is the size of eQVzz/h, for the isotope's tabulated quadrupole moment Q (Stone, IAEA, INDC(NDS)-0833, 2021). A site's number counts its element's sites in the structure's order."], "caution": "Some of these results are doubtful; see the notes after them.", "structure": {"cell": {"a": 6.842, "b": 9.106, "c": 3.406}, "sites": [["Ag", "4e", 0.25, 0.25, 0], ["Ca", "4d", 0, 0, 0.5], ["O", "4a", 0.25, 0, 0], ["O", "4g", 0, 0.25, 0.3654]], "relaxed_in": "r²SCAN", "starting_structure": "a calculated one from the Materials Project"}, "values": {"sites": {"Ag": {"Vzz_1e21_V_per_m2": -6.12, "asymmetry": 0.06}, "Ca": {"Vzz_1e21_V_per_m2": -3.08, "asymmetry": 0.38, "isotope": "43Ca", "quadrupole_coupling_size_MHz": 3.04, "highest_NQR_line_MHz": 0.642}, "O1": {"Vzz_1e21_V_per_m2": 13.6, "asymmetry": 0.05, "Vzz_axis": "along b (towards a neighbouring Ag)", "isotope": "17O", "quadrupole_coupling_size_MHz": 8.39, "highest_NQR_line_MHz": 2.52}, "O2": {"Vzz_1e21_V_per_m2": -10.9, "asymmetry": 0.51, "Vzz_axis": "along b (towards a neighbouring Ca)", "isotope": "17O", "quadrupole_coupling_size_MHz": 6.74, "highest_NQR_line_MHz": 1.93}}}, "ground_state": {"method": "r²SCAN", "program": "dft", "energy_above_hull_meV_per_atom": 6, "magnetic_order": "none"}, "notes_on_the_results": {"notes": ["By Löwdin's projections, O1's p orbital along the axis of Vzz holds 1.48 electrons, and the two across it 1.77 each on average; O2's p orbital along the axis of Vzz holds 1.82 electrons, and the two across it 1.60 each on average. These counts move charge from anions to cations, so they compare only between sites with like neighbours, and to about 0.03 electron. In our tests such counts followed large changes of a gradient, but not always those of about 10%.", "At Ag and Ca, a coarser mesh of k-points may change the gradient by up to a quarter, or by 0.04 × 10²¹ V/m² where it is small.", "The remaining notes are on the crystal's structure and ground state.", "The crystal lies 6 meV per atom above another structure of this formula, one built by analogy with a form of SrAgO₂, in space group C2/m.", "By the formula's charges, there are holes on its Ag or its anions, which r²SCAN may spread too far. So the real crystal may have moments or a gap, as most other salts with such holes do in our calculations."]}, "run_times": {"this_property": ["r²SCAN single point with electric field gradients, 2 runs (8 atoms): 12 s (1,920 k-points) and 16 s (3,744 k-points) on 16 vCPUs (AMD EPYC).", "r²SCAN single point (8 atoms, 864 k-points): 22 s on 4 vCPUs (AMD EPYC).", "Together these used 8.9 vCPU-minutes."]}}